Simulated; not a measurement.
{"formula": "Y12Cu5Bi", "space_group": "Immm", "property": "magnetic moments under pressure", "method": {"name": "r²SCAN, from cells of slightly less and more volume with the shape and atoms relaxed, at 0 K", "program": "dft", "known_error": "In our tests of r²SCAN on three strongly magnetic metals, the net moment's fall with pressure was within 12% of the measured one in two of them, but three times too small in YFe₂, and in 29 crystals whose d ln m/d ln V was 1 or more, another meta-GGA found no magnetic order in half, and typically differed by a factor of two in the rest."}, "notes": ["The values leave out spin–orbit coupling."], "caution": "Some of these results are doubtful; see the notes after them.", "values": {"log_moment_slope_with_log_volume": null, "hydrostatic_bulk_modulus_GPa": null}, "structure": {"cell": {"a": 9.478, "b": 9.717, "c": 10.274}, "sites": [["Y", "8l", 0, 0.1944, 0.2153], ["Y", "8m", 0.3072, 0, 0.3178], ["Y", "8n", 0.286, 0.1788, 0], ["Cu", "2a", 0, 0, 0], ["Cu", "4g", 0, 0.3636, 0], ["Cu", "4j", 0.5, 0, 0.1192], ["Bi", "2c", 0.5, 0.5, 0]], "relaxed_in": "r²SCAN", "starting_structure": "a calculated one from the Alexandria database"}, "ground_state": {"method": "r²SCAN", "program": "dft", "energy_above_hull_meV_per_atom": 21, "magnetic_order": "ferromagnetic", "kind_of_order_is_decided_in_this_method": false}, "notes_on_the_results": {"notes": ["Under pressure the cell's shape doesn't follow smoothly, so the numbers that follow may be far off, and don't count as results. With 2% less and more volume (steps of 0.02 in ln V), and the shape and atoms relaxed, in the same magnetic order, the pressure changes by +1.11 and −0.98 GPa, which is a bulk modulus of 52.3 GPa. Each 1% of volume changes a by 0.43%, b by 0.38% and c by 0.18%. The integral of the spin density's size, which is 0.08 μB per atom, changes by −12.05% when squeezed and by +44.98% when stretched. Those make no single slope, as where the spin state changes. The squeezed side alone gives a d ln m/d ln V of 6.03 and the stretched side 22.49, and neither counts as a result.", "The remaining notes are on the crystal's structure and ground state.", "DFT often gives a metal weak moments that the real one lacks, so this one's may not be real."]}, "run_times": {"this_property": ["r²SCAN relaxation in a fixed cell, 8 runs (18 atoms, 192 k-points, spin-polarised): from 2.3 min (2 steps) to 7.2 min (3 steps) on 16 vCPUs (Intel Xeon), summing to 33 min."]}}